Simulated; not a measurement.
{"formula": "K3UGe2O8", "space_group": "P-3m1", "property": "magnetic ground state among collinear orders", "method": {"name": "r²SCAN+U (U = 1 eV on uranium)", "program": "dft", "known_error": "On oxides and halides of Ce and uranium we have tested it on only two measured magnets, which are too few to give its error."}, "notes": ["The moments are spins alone, and a site's is that within a sphere whose radius is about 0.4 of its atom's shortest bond.", "The values with spin–orbit coupling rest on a further run, with no atom moved and the spins started along c. All the others leave it out. A small change in an actinide's spin doesn't show that the coupling matters little.", "The moments on uranium are the spins alone, without the orbital moment, which opposes the spin and is usually as large or larger. The real moments on uranium, and their order, may be quite different, or they may vanish.", "In our tests on UO₂, CeO₂ and CeF₃, the gap in r²SCAN+U was about 1 to 3 eV too narrow (against the measured gaps in Chen and Kaltsoyannis, J. Phys. Chem. C 126, 11426, 2022; Lukens et al., Chemical Science, 2023; and Itoh et al., Journal of Luminescence, 2009).", "With spin–orbit coupling a gap in r²SCAN+U is usually too narrow, so it needn't be nearer the real one than the gap without.", "The nearest spins form triangles, whose three spins can't all be opposed. So a non-collinear order, which this search leaves out, may be lower."], "caution": "Some of these results are doubtful; see the notes after them.", "structure": {"cell": {"a": 5.838, "c": 7.615}, "sites": [["K", "1a", 0, 0, 0], ["K", "2d", "1/3", "2/3", 0.3063], ["U", "1b", 0, 0, 0.5], ["Ge", "2d", "1/3", "2/3", 0.7638], ["O", "2d", "1/3", "2/3", 0.9835], ["O", "6i", 0.1729, 0.8271, 0.6631]], "relaxed_in": "r²SCAN+U (U = 1 eV on uranium)", "starting_structure": "a calculated one from the Alexandria database"}, "values": {"magnetic_order": "antiferromagnetic", "kind_of_order_is_decided_in_this_method": false, "net_moment_μB_per_formula_unit": 0.0, "site_moments_μB": {"U": [0.89, -0.89]}, "with_spin_orbit": {"sizes_of_spin_moments_μB": {"U": 0.83}}, "without_it_on_the_same_k_points": {"sizes_of_spin_moments_μB": {"U": 0.89}}, "list_of_orders": [{"order": "the ground state's order (spins opposed in 2/3 of the U–U pairs at 5.84 Å and none at 7.61 Å)", "energy_meV_per_magnetic_atom": -0.4}, {"order": "spins opposed in 2/3 of the U–U pairs at 5.84 Å and all at 7.61 Å", "energy_meV_per_magnetic_atom": -0.3}, {"order": "parallel spins", "energy_meV_per_magnetic_atom": 0}, {"order": "spins opposed in none of the U–U pairs at 5.84 Å and all at 7.61 Å", "energy_meV_per_magnetic_atom": 0.0}]}, "ground_state": {"method": "r²SCAN+U", "program": "dft", "energy_above_hull_meV_per_atom": 51}, "notes_on_the_results": {"notes": ["By their coarse meshes of k-points, the list's energies can be several meV off.", "The lowest orders that were compared lie within 1 meV per magnetic atom of each other, so in this method the crystal would order only below about 10 K, if at all, unless other pairs of spins couple more strongly.", "The magnetic order is undecided, since the lowest states are too close to rank with confidence. One of them has a net moment of 1.0 μB per formula unit, and the values are for another. Spins are opposed in 2/3 of the U–U pairs at 5.84 Å and in none at 7.61 Å. The spins form alternating (100) layers, 5.1 Å apart.", "This is the lowest state found from five collinear starts. The list's distances and energies, per U, are from rougher runs with fewer k-points, on the structure relaxed from parallel spins. With the full k-points, and relaxed only where that promised a gain, this state lies 0.4 meV per U below parallel spins. Relaxing this order promised next to no gain, so its structure is the one to which the parallel start relaxed. The gap depends on the order: in r²SCAN+U and on the same k-points, another state, with a net moment of 1.0 μB per formula unit, has a gap that is 0.09 eV narrower. The list leaves out the state without moments, which lies at +894.", "The electrons with a U may settle in several states, and this is the lowest that a search found in this cell."]}}